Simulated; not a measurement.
{"film": "amorphous In–Ga oxide (In:Ga = 1:5)", "defect": "an oxygen vacancy", "method": "Plane-wave PAW DFT in VASP 6.6.1, with the potentials In_d, Ga_d_GW, Zn, O and H, at 450 eV, in a periodic amorphous cell of about 72 metal atoms, made self-consistent at the one k-point (¼, ¼, ¼). Each run begins with a rough one in PBEsol, which in a charged cell gives a BRMIX warning, as it starts from neutral atoms. Every run is a single point at a structure that r²SCAN relaxed in our DFT code, in a cell that a learned potential had quenched. A defect's structure is a minimum from a search about one site. It needn't be the lowest there, nor its charge the stable one. The cell has one defect for about 100 O, and a uniform background cancels any charge. Its O are matched to the perfect film's by the least movement, which also names any vacant site, and a distance from the defect is from the nearest of that site and its H. r²SCAN and LAK are meta-GGAs, and HSE06 is a screened hybrid. A quadrupole coupling, as NMR sees it, is C_Q = eQV_zz/h, where V_zz is the largest principal value in size of the electric field gradient at the nucleus, with the atoms at rest and no spin. η is that tensor's asymmetry, from 0 to 1, and near 1 the sign of C_Q means little. Q is 2.85783 for ²H, −25.58 for ¹⁷O, 772 for ¹¹⁵In, 107 for ⁷¹Ga and 122 for ⁶⁷Zn, in mb (Pyykkö, Mol. Phys. 116, 1328, 2018), the last good to 8%. The cores are frozen, so their polarisation is left out. The atoms described are any H, any hydroxyl's O, the nearest metal to any H on metal and, where electrons are trapped, the nearby metal or pair of metals whose spheres gain most s electrons in r²SCAN. Beside an H, those must also match the metals that hold the electrons in our DFT code. If that leaves no O or no metal, the most changed one is added, which is that within 4 Å whose 1s level the defect moves most, up or down. In, Ga and Zn count as bonded to O within 2.65, 2.35 and 2.5 Å, and to H within 2.45, 2.2 and 2.25, and H to O within 1.3.", "film's_making": "The film is modelled by 8 cubic, periodic and stoichiometric cells of 180 atoms, with no surface and no hydrogen of their own. A learned potential cooled each from a melt, at 10 K/ps from 1,900 to 700 K, at no pressure. r²SCAN relaxed the cells to zero pressure, though a cube keeps a shear stress of about 1 GPa, and aged them: it put a vacancy (neutral, and +2) or a proton at each O, or a hydride beside each metal atom, relaxed, undid that and relaxed again, and kept any form that was over 0.04 eV lower with no O–O or metal–metal bond. A wider search can still find lower ones. A sputtered or ALD film isn't made so, and its structure may differ.", "known_errors": "Against PySCF's r²SCAN with all electrons in 11 small molecules, the gradients at In, Ga and Zn were on average 10 to 12% too small with the usual potentials, and 2 to 4% with semicore ones, which free the next s and p shells. With either they were about 4% too small at O, and 3% too large at H. In four cells of amorphous InGaZnO₄, semicore potentials raised In's by 10%, Ga's by 9% and Zn's by 4%. No value here is corrected for that. In five defects' cells with the usual potentials, a cutoff of 600 eV or four k-points moved an element's in r²SCAN by under 1% on average. No larger cell was tried, and no second code has repeated a film.", "lab_check": "Against seven measured couplings of Zn, Ga and O in crystalline oxides and hydroxides, r²SCAN's median miss was 20%, which misses our bar of 15%, LAK's 20% and HSE06's 18%. r²SCAN's were 20 to 26% too small at three Ga, 43% at the one Zn, and up to 17% too large at three O. With semicore potentials, which we tried afterwards, its median miss was 18%. We found none at In or H, or in a film.", "series": "Quadrupole couplings: oxygen vacancies in amorphous In–Ga oxide (In:Ga = 1:5)", "cell": {"name": "cell 3, site 151", "atoms_with_no_defect": "In12 Ga60 O108", "side_Å": 13.06, "film's_density_g/cm³": 5.5}, "charge": "+2", "metals_about_the_vacant_site_in_the_perfect_film": "Ga3", "atoms_within_4_Å_of_the_defect_or_described_below,_by_their_numbers_in_this_cell,_xyz_in_Å": "the vacant site: 0.00 0.00 0.00; Ga 53: -0.52 -1.10 1.10; O 82: 1.19 -0.40 1.22; O 162: -0.63 -2.20 -0.29; Ga 29: 2.29 0.55 -0.05; O 138: -1.38 0.41 1.88; O 116: 1.46 2.01 -1.10; O 127: 2.41 -0.43 -1.63; Ga 33: -1.98 2.04 1.30; O 154: -2.90 1.28 -0.27; O 131: 2.14 2.00 1.31; O 151: -0.62 3.11 0.57; O 144: -0.89 1.26 -2.85; In 10: 1.27 0.81 2.95; Ga 59: 1.18 3.35 0.25; Ga 55: 0.92 1.99 -2.82; O 165: -1.40 -2.14 2.51; Ga 27: -2.42 1.93 -1.95; Ga 40: 0.26 -3.74 -0.70", "about_this_form": ["The film doesn't go back once this defect is undone, so its changes include a lasting rearrangement."], "nuclei": [{"nucleus": "¹⁷O of atom 165", "is": "the most changed O within 4 Å", "neighbours_(and_how_many_O_each_metal_has)": "Ga at 1.93 Å (5 O), Ga at 1.96 Å (4 O), In at 2.10 Å (6 O), In at 2.28 Å (6 O)", "from_the_defect_Å": 3.58, "in_the_perfect_film": "Ga at 1.91 Å (5 O), Ga at 2.02 Å (5 O), In at 2.05 Å (6 O), In at 2.23 Å (6 O)", "moved_from_there_Å": 0.34, "in_the_perfect_film_in_r²SCAN": {"C_Q_MHz": -3.03, "η": 0.82}, "C_Q_MHz": {"r²SCAN": 3.95, "LAK": 3.84, "HSE06": 3.96}, "η": {"r²SCAN": 0.16, "LAK": 0.16, "HSE06": 0.18}}, {"nucleus": "⁷¹Ga of atom 53", "is": "the most changed metal within 4 Å", "neighbours": "O at 1.78, 1.85, 1.91 and 1.96 Å; nearest metal In at 3.10 Å", "from_the_defect_Å": 1.64, "in_the_perfect_film": "O at 1.83, 1.83, 1.98, 2.00 and 2.02 Å; nearest metal Ga at 2.79 Å", "moved_from_there_Å": 0.45, "in_the_perfect_film_in_r²SCAN": {"C_Q_MHz": -14.8, "η": 0.26}, "C_Q_MHz": {"r²SCAN": 33.7, "LAK": 33.5, "HSE06": 35.0}, "η": {"r²SCAN": 0.7, "LAK": 0.7, "HSE06": 0.72}}], "other_atoms_within_4_Å": {"columns": "the atom (and its neighbours), its distance from the defect in Å, C_Q in MHz in the perfect film in r²SCAN, the same here in r²SCAN, LAK and HSE06, and η here in r²SCAN", "rows": ["O 82 (InGa2) 1.75 5.99 5.34 4.97 5.53 0.60", "O 162 (Ga2, was Ga3) 2.31 4.99 -5.56 -5.21 -5.81 0.92", "Ga 29 (5 O, was 4 O) 2.35 -17.1 -20.7 -20.8 -21.4 0.63", "O 138 (InGa2) 2.37 -1.61 -4.40 -4.18 -4.55 0.45", "O 116 (Ga3) 2.72 6.38 5.49 5.01 5.73 0.81", "O 127 (InGa2) 2.94 5.66 6.21 5.85 6.41 0.46", "Ga 33 (5 O, was 4 O) 3.12 -16.7 -25.0 -25.3 -26.0 0.53", "O 154 (Ga3) 3.18 5.38 5.60 5.29 5.75 0.57", "O 131 (InGa3, was InGa2) 3.21 -5.58 2.61 2.45 2.72 0.68", "O 151 (Ga3) 3.22 4.20 5.07 4.80 5.22 0.80", "O 144 (Ga3) 3.24 6.20 6.41 5.97 6.63 0.27", "In 10 (5 O) 3.31 254 -182 -180 -195 0.43", "Ga 59 (5 O) 3.56 -17.1 -13.1 -13.3 -13.5 0.86", "Ga 55 (4 O) 3.57 -23.7 -27.0 -27.0 -28.3 0.50", "Ga 27 (4 O) 3.66 -17.5 -13.9 -13.8 -14.4 0.95", "Ga 40 (5 O, was 4 O) 3.82 -14.8 -17.9 -17.9 -18.8 0.98"]}, "run_times": ["r²SCAN ground state, with core levels and field gradients, in VASP, 2 runs (179 to 180 atoms): 642 to 818 s each on 16 vCPUs (AMD EPYC, Intel Xeon).", "LAK ground state, with core levels and field gradients, in VASP (179 atoms): 722 s on 16 vCPUs (AMD EPYC).", "HSE06 ground state, with core levels and field gradients, in VASP (179 atoms): 3,217 s on 16 vCPUs (Intel Xeon)."]}